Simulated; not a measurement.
{"formula": "Zr2ON2", "space_group": "I4/mmm", "property": "Bader charges", "method": {"name": "r²SCAN, with Bader's analysis of the density", "program": "our DFT code", "known_error": "In our tests on over 100 crystals, our DFT code's and VASP's mean charges of an element differed by 0.01 e in the median, and by about 0.3 e at most, in perchlorates, where our DFT code's match a calculation with all the electrons."}, "notes": ["A Bader charge is not an oxidation state: in a salt it's usually smaller, and in an alloy it also counts how the atoms share the space.", "Our own script averages the atoms' charges, and gives any maximum of the density on a bond between two like atoms of a non-metal or metalloid to those atoms.", "The remaining notes are on the crystal's structure and ground state.", "The gap in r²SCAN is typically 20 to 30% too narrow, by our tests."], "structure": {"cell": {"a": 4.013, "c": 11.053}, "sites": [["Zr", "4e", 0, 0, 0.1776], ["O", "2a", 0, 0, 0], ["N", "4d", 0, 0.5, 0.25]], "relaxed_in": "r²SCAN", "starting_structure": "a calculated one from the Open Quantum Materials Database"}, "values": {"mean_charges_e": {"Zr": 2.43, "O": -1.31, "N": -1.78}, "mean_basin_volumes_Å3": {"Zr": 12.3, "O": 23.4, "N": 18.8}}, "ground_state": {"method": "r²SCAN", "program": "our DFT code", "energy_above_hull_meV_per_atom": 53, "magnetic_order": "none"}, "notes_on_the_results": {"notes": ["The basins leave out 4% of the cell, where the density is under 0.001 electrons per bohr³.", "The remaining notes are on the crystal's structure and ground state.", "The crystal's relaxation began in space group C2/m with 5 atoms in the primitive cell, and ended within 0.03 Å of the higher symmetry of space group I4/mmm.", "The crystal lies 53 meV per atom above another structure of this formula, one from the Materials Project in space group P1."]}, "run_times": {"this_property": ["Our DFT code, r²SCAN single point with Bader charges (5 atoms, 512 k-points): 6 s on 4 vCPUs (AMD EPYC)."]}}